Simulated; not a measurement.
{"formula": "LaAgPb", "space_group": "P6_3mc", "property": "electric field gradients and quadrupole couplings", "method": {"name": "r²SCAN", "program": "dft", "known_error": "In our tests on 74 crystals, 83 quadrupole couplings of various elements lay typically 10% from the measured ones, and within 25% four times in five, though small ones can be far off."}, "notes": ["The gradients are for atoms at rest. Vzz is the tensor's principal value of largest size. A coupling is the size of eQVzz/h, for the isotope's tabulated quadrupole moment Q (Stone, IAEA, INDC(NDS)-0833, 2021).", "Spin–orbit coupling is left out, which can move the gradients at and beside Pb. In our tests it moved some heavy elements' by next to nothing, and Bi's in Bi₂Se₃ by over half.", "We haven't compared a gradient at Pb with measurement, so the known error doesn't cover it."], "caution": "Some of these results are doubtful; see the notes after them.", "structure": {"cell": {"a": 4.905, "c": 7.951}, "sites": [["La", "2a", 0, 0, 0], ["Ag", "2b", "1/3", "2/3", 0.1978], ["Pb", "2b", "1/3", "2/3", 0.7832]], "relaxed_in": "r²SCAN", "starting_structure": "a calculated one from the Materials Project"}, "values": {"sites": {"La": {"Vzz_1e21_V_per_m2": -0.07, "asymmetry": 0.0, "Vzz_axis": "along c", "isotope": "139La", "quadrupole_coupling_size_MHz": 0.349, "highest_NQR_line_MHz": 0.075}, "Ag": {"Vzz_1e21_V_per_m2": 3.73, "asymmetry": 0.0}, "Pb": {"Vzz_1e21_V_per_m2": 10.2, "asymmetry": 0.0}}}, "ground_state": {"method": "r²SCAN", "program": "dft", "energy_above_hull_meV_per_atom": 0, "magnetic_order": "none"}, "notes_on_the_results": {"notes": ["At Ag and Pb, a coarser mesh of k-points may change the gradient by up to a quarter, or by 0.04 × 10²¹ V/m² where it is small.", "The remaining notes are on the crystal's structure and ground state.", "Learned potentials relaxed some other structures of this formula and put them higher, and DFT didn't calculate them, so one may still be lower.", "Spin–orbit coupling takes the ground state's density of states at the Fermi level from 0.07 to 0.10 per eV per atom."]}, "run_times": {"this_property": ["r²SCAN single point with electric field gradients (6 atoms, 3,179 k-points): 49 s on 16 vCPUs (Intel Xeon).", "r²SCAN single point with electric field gradients (6 atoms, 1,352 k-points): 31 s on 4 vCPUs (AMD EPYC).", "Together these used 15 vCPU-minutes."]}}